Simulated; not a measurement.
{"formula": "MnSn2Te4", "space_group": "C2/m", "property": "lattice thermal conductivity", "of": {"temperature_K": 300}, "method": {"name": "the phonons' Boltzmann equation with three-phonon, four-phonon and isotope scattering but none by electrons or spins, and wave-like tunnelling between branches, on forces from r²SCAN+rVV10", "program": "The DFT code, phono3py 4.13 and FourPhonon 1.3, with our own scripts for the force constants", "known_error": "In our test on six metals, against the lattice's part in published calculations that have the electrons' scattering, three came within 15% and three were about 2 to 4 times too high, and four carbides and nitrides that we checked for their high values were 4 to 9 times too high."}, "notes": ["The crystal is taken as perfectly ordered, and any mixing of its elements on one kind of site, as in a solid solution, would usually lower the conductivity, and greatly if their masses differ widely.", "The conductivity is a mean over directions, for the perfect lattice as it is at 0 K, whether or not that survives to this temperature.", "The force constants were fitted to the forces in 100 randomly displaced supercells, without the long-range forces of Born charges, which need a gap.", "The forces are those of the antiferromagnetic state that was calculated, at 0 K. Heat that the spins carry is left out, and so is their scattering of phonons. That scattering would lower the lattice's part, above all where the spins are disordered.", "The strongest bonds set the cubic forces' share, which says little of a loosely held atom.", "The carriers' medians are weighted by the heat that each mode carries, and that of the free path needn't be the product of the other two. These medians follow whichever modes still carry the heat, so more scattering can raise them.", "Branches are counted from the lowest at each wavevector.", "The phonons' mesh has 1,530 wavevectors, and a listed mode's share of the heat is that of all its equivalent wavevectors together. The modes nearest Γ also stand for the longer waves that the mesh misses, so their shares, and those of the lowest frequencies, depend on the mesh.", "Tunnelling between branches is in the conductivity, and is left out of the shares of the heat and of the medians.", "An element's sites are numbered in the order in which the structure lists them.", "The heat capacity and the diffusivity too are the vibrations' alone.", "The supercells' electrons are smeared by 0.2 eV, which weakens any anomaly that comes from the Fermi surface.", "Wavevectors q are in the reciprocal axes of the conventional cell.", "The values leave out spin–orbit coupling.", "The remaining notes are on the crystal's structure and ground state.", "r²SCAN+rVV10 can give a metal moments that are too large, or that the real one lacks, and can choose the wrong order."], "values": {"conductivity_W_per_m_K": 1.0, "conductivity_by_axis_W_per_m_K": {"a": 0.97, "b": 1.3, "c": 0.88}, "principal_conductivities_W_per_m_K": [0.85, 0.97, 1.3], "isotopically_pure_conductivity_W_per_m_K": 1.0, "conductivity_in_100_nm_grains_W_per_m_K": 0.81, "conductivity_by_axis_within_one_100_nm_grain_W_per_m_K": {"a": 0.74, "b": 1.0, "c": 0.66}, "frequency_below_which_heat_is_carried_in_100_nm_grains_cm-1": {"50%": 33, "90%": 77}, "percent_of_heat_by_the_lowest_three_branches_in_100_nm_grains": 70, "lattice_thermal_diffusivity_mm2_per_s": 0.77, "isochoric_heat_capacity_MJ_per_m3_K": 1.35, "heat_carriers": {"median_free_path_nm": 18, "median_speed_km_per_s": 1.5, "median_lifetime_ps": 10, "percent_of_heat_capacity_that_carries_half_the_heat": 1.1}, "frequency_below_which_heat_is_carried_cm-1": {"50%": 28, "90%": 69}, "percent_of_heat_by_frequency_cm-1": {"0 to 10": 7, "10 to 20": 25, "20 to 30": 23, "30 to 40": 15, "40 to 50": 7, "50 to 60": 7, "60 to 70": 6, "70 to 80": 3, "80 to 90": 2, "over 90": 5}, "percent_of_heat_by_branch": {"1": 25, "2": 26, "3": 26, "4": 4, "5": 3, "6": 4, "7 to 21": 12}, "modes_that_carry_the_most_heat": [{"branch": 3, "at": "q = (0, 1/17, 0)", "equivalent_wavevectors": 2, "frequency_cm-1": 16, "speed_km_per_s": 3.2, "lifetime_ps": 82, "percent_of_heat": 4.0}, {"branch": 3, "at": "q = (1/5, 0, 0)", "equivalent_wavevectors": 2, "frequency_cm-1": 15, "speed_km_per_s": 3.1, "lifetime_ps": 52, "percent_of_heat": 2.3}, {"branch": 3, "at": "q = (1/5, 1/17, −1/9)", "equivalent_wavevectors": 4, "frequency_cm-1": 21, "speed_km_per_s": 2.8, "lifetime_ps": 31, "percent_of_heat": 2.0}, {"branch": 2, "at": "q = (1/5, 0, −1/9)", "equivalent_wavevectors": 2, "frequency_cm-1": 9, "speed_km_per_s": 1.4, "lifetime_ps": 180, "percent_of_heat": 1.9}, {"branch": 3, "at": "q = (1/5, 0, −1/9)", "equivalent_wavevectors": 2, "frequency_cm-1": 18, "speed_km_per_s": 3.1, "lifetime_ps": 31, "percent_of_heat": 1.6}, {"branch": 3, "at": "q = (1/5, 1/17, 0)", "equivalent_wavevectors": 4, "frequency_cm-1": 21, "speed_km_per_s": 3.0, "lifetime_ps": 20, "percent_of_heat": 1.6}, {"branch": 2, "at": "q = (1/5, 1/17, 0)", "equivalent_wavevectors": 4, "frequency_cm-1": 11, "speed_km_per_s": 1.7, "lifetime_ps": 64, "percent_of_heat": 1.5}, {"branch": 3, "at": "q = (0, 0, 1/9)", "equivalent_wavevectors": 2, "frequency_cm-1": 15, "speed_km_per_s": 2.7, "lifetime_ps": 34, "percent_of_heat": 1.3}], "heat_capacity_weighted_anharmonic_linewidth_percent_of_frequency": 3.8, "cubic_forces_at_classical_thermal_displacements_percent_of_harmonic": 25, "four_phonon_percent_of_heat_carrying_phonons_scattering": 9, "tunnelling_percent_of_conductivity": 9}, "structure": {"cell": {"a": 15.377, "b": 4.131, "c": 7.333, "beta": 115.52}, "sites": [["Mn", "2a", 0, 0, 0], ["Sn", "4i", 0.2633, 0, 0.2836], ["Te", "4i", 0.1108, 0, 0.4424], ["Te", "4i", 0.3863, 0, 0.0388]], "relaxed_in": "r²SCAN+rVV10", "starting_structure": "a calculated one from the Alexandria database"}, "ground_state": {"method": "r²SCAN+rVV10", "program": "dft", "energy_above_hull_meV_per_atom": 48, "magnetic_order": "antiferromagnetic"}, "notes_on_the_results": {"notes": ["The direction of the lowest principal value lies 3° from the normal to a and b.", "In r²SCAN+rVV10 the crystal has no gap, or one of under 0.1 eV. Heat that electrons carry, which is most of a good metal's, is left out, and so is their scattering of phonons. In our test, InAs, InSb and black phosphorus, whose calculated gaps are under 0.1 eV, came within 13% of their measured conductivities. Cu, TiC and θ-TaN came within 15% of the lattice's part in published calculations that have that scattering, but W was 4 times as high. Al was about 2 to 3.5 times as high as published even without it. TiN, HfN, TaC and NbC, which were checked for their high values, were 4 to 9 times as high as published lattice parts.", "The conductivity would be 10% higher without four-phonon scattering, and unchanged in the relaxation-time approximation.", "Our own correction for the longest sound waves, which phono3py's mesh samples poorly, gives 10% of the conductivity.", "The grains' walls are taken to scatter every phonon. The conductivity in grains includes 0.09 W/(m K) of tunnelling, which was calculated again with the walls' scattering added to the modes' widths. The values by axis within one grain include tunnelling.", "Tunnelling isn't calculated again for the mean values without four-phonon scattering and with one isotope of each element, but is held at 0.09 W/(m K).", "By the fitted force constants, the lowest optical mode at Γ is 48 cm⁻¹, moving the atoms mostly along b, with 57% of its kinetic energy on Sn and 43% on Te (43% on Te1); and the lowest mode of the waves that double the cell, at q = (1, 0, 1/2), is 20 cm⁻¹, moving the atoms mostly along b, with 59% of its kinetic energy on Te (36% on Te1 and 22% on Te2) and 35% on Sn. Under 40 cm⁻¹ the fit can be off by tens of cm⁻¹, and can hide a weak instability. A mode can be low because its atoms are heavy, so these shares needn't show which atom is held most loosely.", "A separate calculation of its harmonic spectrum, by frozen waves, found no imaginary mode at its own wavevectors."]}, "run_times": {"this_property": ["Drawing of randomly displaced supercells: 1 s on 4 vCPUs (Intel Xeon).", "r²SCAN+rVV10 single point, 104 runs (spin-polarised): from 31 s (42 atoms, 12 k-points) to 4.2 min (70 atoms, 12 k-points) on 16 vCPUs, summing to 2.5 h.", "phono3py and FourPhonon, phonon Boltzmann transport with three-phonon scattering and randomly sampled four-phonon processes, after a fit of force constants to given forces (7 atoms, 1,530 three-phonon q-points): 6.6 min on 16 vCPUs (Intel Xeon).", "Together these used 42 vCPU-hours."]}}